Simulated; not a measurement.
{"formula": "LuAgSn", "space_group": "P6_3mc", "property": "relaxed structure and formation energy", "method": {"name": "r²SCAN", "program": "dft", "known_error": "On alloys and other crystals with few anions or none in our tests, it missed measured formation enthalpies by 0.05 eV per atom and volumes by 1.5% on average. Its competing phases and elements may have used one too. Put on one zero, their energies agreed within 0.13 meV per atom in nine of ten, but about one magnetic run in fifty ended in another state."}, "notes": ["A learned potential took the relaxation's first steps, and DFT finished it. No distortion of lower symmetry was looked for, except any that an order of spins or orbitals brings, so the crystal may be unstable against one.", "The values with spin–orbit coupling rest on a further run, with no atom moved. All the others leave it out.", "The hull is built from a list of measured and predicted phases of these elements, in the same method. Most of those were relaxed by a learned potential and then loosely by DFT, which in a few left the potential's cell as it was.", "In our tests the cohesive energies of 22 transition metals missed by 0.4 eV per atom on average, and a compound carries its elements' errors in proportion.", "The states at the Fermi level are averaged over about 0.1 eV.", "The formation energy is relative to hcp Lu (ferromagnetic in r²SCAN, unlike the real metal; the moments lower it by about 25 meV per atom), fcc Ag and grey Sn.", "r²SCAN puts grey tin, the reference for Sn, about 0.1 eV per atom too far below white tin, the metal (against the real difference in Mehl et al., arXiv:2010.07168). So a metal's formation energy can be about 0.1 eV too high for each Sn atom, as our fit to measured intermetallics also finds, with a wide scatter. That changes its energy above the hull only where elemental Sn is a competing phase."], "values": {"formation_energy_eV_per_atom": -0.548, "energy_above_hull_meV_per_atom": 0, "cohesive_energy_eV_per_atom": 4.03, "band_gap_eV": 0.0, "states_at_fermi_level_per_eV_per_atom": 0.13, "unenhanced_sommerfeld_coefficient_mJ_per_K2_per_mol_of_atoms": 0.31, "density_g_per_cm3": 9.76, "volume_Å3_per_atom": 22.78, "magnetic_order": "none", "formation_energy_with_spin_orbit_eV_per_atom": -0.548, "band_gap_with_spin_orbit_eV": 0.0, "states_at_fermi_level_with_spin_orbit_per_eV_per_atom": 0.13, "dimensions_of_bonding": 3, "is_polar": true, "nearest_neighbours_Å": {"Ag–Sn": 2.79, "Lu–Ag": 2.98}, "neighbours": {"Lu": "6 Ag (3 at 2.98 and 3 at 3.57 Å), 6 Sn (3 at 3.13 and 3 at 3.37 Å) and 2 Lu at 3.64 Å", "Ag": "4 Sn (3 at 2.79 and 1 at 2.91 Å) and 6 Lu (3 at 2.98 and 3 at 3.57 Å)", "Sn": "4 Ag (3 at 2.79 and 1 at 2.91 Å) and 6 Lu (3 at 3.13 and 3 at 3.37 Å)"}, "lowest_mixture_of_other_formulas": [{"formula": "Lu6Sn5", "space_group": "Ibam", "share_of_atoms": 0.407, "formation_energy_eV_per_atom": -0.724, "structure_is_by_analogy": true}, {"formula": "Lu3Ag4Sn4", "space_group": "Immm", "share_of_atoms": 0.407, "formation_energy_eV_per_atom": -0.403, "structure_is_by_analogy": true}, {"formula": "Ag", "share_of_atoms": 0.185}], "energy_above_that_mixture_meV_per_atom": -89}, "structure": {"cell": {"a": 4.654, "c": 7.287}, "sites": [["Lu", "2a", 0, 0, 0], ["Ag", "2b", "1/3", "2/3", 0.178], ["Sn", "2b", "1/3", "2/3", 0.7788]], "relaxed_in": "r²SCAN", "before_relaxation": {"source": "a calculated one from the Materials Project", "space_group": "P6_3mc", "cell": {"a": 4.645, "c": 7.3}, "sites": [["Lu", "2a", 0, 0, 0], ["Ag", "2b", "1/3", "2/3", 0.1767], ["Sn", "2b", "1/3", "2/3", 0.7794]]}}, "notes_on_the_results": {"notes": ["Another structure of this formula, one built by analogy with a form of LuAuSn, in space group F-43m, lies 32 meV per atom above the crystal.", "The relaxed crystal is itself among the listed phases, one from the Materials Project, and the Materials Project or the COD lists a sample in its space group.", "No lower state came from starting with parallel spins.", "Its electrons could fill whole bands, but these overlap the next by at least 1.04 eV."]}, "run_times": {"relaxation_and_ground_state": ["r²SCAN single point, 5 runs (6 atoms): from 9 s (100 k-points, spin-polarised) to 19 s (847 k-points) on 4 vCPUs (AMD EPYC), summing to 66 s.", "r²SCAN relaxation (6 atoms, 320 k-points, 5 steps): 21 s on 4 vCPUs (AMD EPYC).", "r²SCAN single point with band energies (6 atoms, 486 k-points, bands at 138 k-points): 29 s on 4 vCPUs (AMD EPYC).", "r²SCAN single point with density of states (6 atoms, 196 k-points, 1,568-point k-mesh for the density of states): 20 s on 4 vCPUs (AMD EPYC).", "r²SCAN+SOC single point with density of states (6 atoms, 196 k-points, 1,568-point k-mesh for the density of states): 27 s on 16 vCPUs (AMD EPYC).", "Together these used 16 vCPU-minutes."]}}